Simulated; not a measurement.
{"formula": "BaGeAs2", "space_group": "C2/c", "property": "effective masses", "method": {"name": "r²SCAN+rVV10 without spin–orbit coupling or phonons, as the bare bands' conductivity masses, averaged over each edge's carriers at 300 K", "program": "The DFT code and BoltzTraP2 26.3.1", "known_error": "In our tests against HSE06 with spin–orbit coupling, r²SCAN's mean masses were 8% off for the electrons of 12 semiconductors and 13% off for the holes of nine, which were mostly too light."}, "notes": ["A carrier's mass is the harmonic mean over directions.", "The distance to the next band is the least at one k-point, among the states within 0.1 eV of the edge.", "Coordinates of k are in the reciprocal axes of the conventional cell."], "caution": "Some of these results are doubtful; see the notes after them.", "structure": {"cell": {"a": 10.971, "b": 10.974, "c": 15.217, "beta": 100.25}, "sites": [["Ba", "8f", 0.029, 0.1802, 0.3987], ["Ba", "8f", 0.2112, 0.4433, 0.1156], ["Ge", "8f", 0.1031, 0.1873, 0.6627], ["Ge", "8f", 0.1461, 0.4378, 0.8329], ["As", "4e", 0, 0.4177, 0.25], ["As", "4e", 0, 0.95, 0.25], ["As", "8f", 0.0404, 0.3221, 0.9333], ["As", "8f", 0.1987, 0.0529, 0.566], ["As", "8f", 0.2343, 0.1905, 0.251]], "relaxed_in": "r²SCAN+rVV10", "starting_structure": "a calculated one from the Alexandria database"}, "values": {"electron_mass_mₑ": 0.42, "electron_masses_by_direction_mₑ": {"at 2° from the normal to the ab plane": 1.8, "across that direction": 0.3}, "electron_density_of_states_mass_mₑ": 0.79, "effective_density_of_conduction_states_at_300_K_per_cm3": 1.8e+19, "conduction_bottom_at": "zone-boundary point k = (0, 0, 0.5)", "distance_to_the_next_conduction_band_eV": 0.0, "hole_mass_mₑ": 0.87, "hole_masses_by_direction_mₑ": {"normal to the bc plane": 0.62, "along b": 0.72, "along c": 2.2}, "hole_density_of_states_mass_mₑ": 2.6, "effective_density_of_valence_states_at_300_K_per_cm3": 1.1e+20, "valence_top_at": "near k = (0.2, 0.17, −0.05)", "distance_to_the_next_valence_band_eV": 0.0}, "ground_state": {"method": "r²SCAN+rVV10", "program": "dft", "energy_above_hull_meV_per_atom": 19, "magnetic_order": "none"}, "notes_on_the_results": {"notes": ["With spin–orbit coupling the valence top is at Γ, so the holes' masses may differ from these.", "The remaining notes are on the crystal's structure and ground state.", "At its size, the gap in r²SCAN+rVV10 is typically 20 to 40% too narrow, by our tests, and can be under half the real one."]}, "run_times": {"this_property": ["r²SCAN+rVV10 single point with band energies, 7 runs (32 atoms, 30 k-points): from 17 s (bands at 23 k-points) to 5.1 min (bands at 267 k-points) on 16 vCPUs, summing to 20 min.", "BoltzTraP2, band interpolation and Boltzmann transport (32 atoms, 15 bands, 657 irreducible k-points): 13 s on 4 vCPUs (AMD EPYC).", "Together these used 5.4 vCPU-hours."]}}